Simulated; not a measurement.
{"formula": "ZnAl2S4", "space_group": "Pm", "property": "effective masses", "method": {"name": "r²SCAN without spin–orbit coupling or phonons, as the bare bands' conductivity masses, averaged over each edge's carriers at 300 K", "program": "The DFT code and BoltzTraP2 26.3.1", "known_error": "In our tests against HSE06 with spin–orbit coupling, r²SCAN's mean masses were 8% off for the electrons of 12 semiconductors and 13% off for the holes of nine, which were mostly too light."}, "notes": ["A carrier's mass is the harmonic mean over directions.", "The distance to the next band is the least at one k-point, among the states within 0.1 eV of the edge.", "The remaining notes are on the crystal's structure and ground state.", "The gap in r²SCAN is typically 20 to 30% too narrow, by our tests."], "values": {"electron_mass_mₑ": 0.31, "electron_masses_by_direction_mₑ": {"at 9° from c": 0.26, "along b": 0.3, "at 9° from the normal to the bc plane": 0.39}, "electron_density_of_states_mass_mₑ": 0.3, "effective_density_of_conduction_states_at_300_K_per_cm3": 4.2e+18, "conduction_bottom_at": "Γ", "distance_to_the_next_conduction_band_eV": 0.35, "hole_mass_mₑ": 1.3, "hole_masses_by_direction_mₑ": {"along b": 0.45, "at 2° from a": 7.2, "at 2° from the normal to the ab plane": 18}, "hole_density_of_states_mass_mₑ": 3.1, "effective_density_of_valence_states_at_300_K_per_cm3": 1.4e+20, "valence_top_at": "Γ", "distance_to_the_next_valence_band_eV": 0.98}, "structure": {"cell": {"a": 6.11, "b": 3.658, "c": 6.55, "beta": 90.26}, "sites": [["Zn", "1a", 0, 0, 0], ["Al", "1b", 0.011, 0.5, 0.4834], ["Al", "1b", 0.4666, 0.5, 0.8045], ["S", "1a", 0.3791, 0, 0.9956], ["S", "1a", 0.8598, 0, 0.3278], ["S", "1b", 0.3672, 0.5, 0.487], ["S", "1b", 0.8548, 0.5, 0.8112]], "relaxed_in": "r²SCAN", "starting_structure": "a calculated one from the Materials Project"}, "ground_state": {"method": "r²SCAN", "program": "dft", "energy_above_hull_meV_per_atom": 65, "magnetic_order": "none"}, "notes_on_the_results": {"notes": ["The remaining notes are on the crystal's structure and ground state.", "The crystal lies 65 meV per atom above another structure of this formula, a measured one (COD 2310489) in space group Fd-3m."]}, "run_times": {"this_property": ["r²SCAN single point with band energies (7 atoms, 60 k-points, bands at 105 k-points): 15 s on 4 vCPUs (Intel Xeon).", "r²SCAN single point with band energies, 4 runs (7 atoms, 60 k-points): from 8 s to 15 s (both of those: bands at 320 k-points) on 16 vCPUs (Intel Xeon), summing to 45 s.", "BoltzTraP2, band interpolation and Boltzmann transport (7 atoms, 3 bands, 618 irreducible k-points): 6 s on 4 vCPUs (Intel Xeon).", "Together these used 13 vCPU-minutes."]}}